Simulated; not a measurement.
{"formula": "MgSb2Te4", "space_group": "R-3m", "property": "band gap under pressure", "method": {"name": "r²SCAN+rVV10, from cells of slightly less and more volume with the shape and atoms relaxed, at 0 K", "program": "dft", "known_error": "In our tests of r²SCAN on nine mostly stiff crystals without moments, the gap's dE/d ln V was on average 1.0 eV from the measured one and its dE/dP 7 meV per GPa, though a soft crystal's error per GPa can be many times that."}, "notes": ["Its molecules, chains or layers are only weakly bound to one another, so the modulus, and any slope per GPa, is rough.", "The remaining notes are on the crystal's structure and ground state.", "The ground state's two gaps alone don't show whether spin–orbit coupling has inverted the bands.", "Without spin–orbit coupling, a narrow gap in r²SCAN+rVV10 of a compound of Sb, Te, Hg or Tl can be too wide as well as too narrow.", "With spin–orbit coupling a gap in r²SCAN+rVV10 is usually too narrow, unless the bands are inverted, so it needn't be nearer the real one than the gap without."], "caution": "Some of these results are doubtful; see the notes after them.", "values": {"gap_slope_with_pressure_meV_per_GPa": -132, "gap_slope_with_log_volume_eV": 4.09, "least_direct_gap_slope_with_log_volume_eV": 4.09, "hydrostatic_bulk_modulus_GPa": 31.0}, "structure": {"cell": {"a": 4.28, "c": 41.26}, "sites": [["Mg", "3a", 0, 0, 0], ["Sb", "6c", 0, 0, 0.4224], ["Te", "6c", 0, 0, 0.1295], ["Te", "6c", 0, 0, 0.2936]], "relaxed_in": "r²SCAN+rVV10", "starting_structure": "a calculated one from the Alexandria database"}, "ground_state": {"method": "r²SCAN+rVV10", "program": "dft", "energy_above_hull_meV_per_atom": 14, "band_gap_eV": 0.61, "band_gap_with_spin_orbit_eV": 0.34, "magnetic_order": "none"}, "notes_on_the_results": {"notes": ["With 2% less and more volume (steps of 0.02 in ln V), and the shape and atoms relaxed, the pressure changes by +0.69 and −0.55 GPa, which is a bulk modulus of 31.0 GPa. Each 1% of volume changes a by 0.18% and c by 0.63%.", "The r²SCAN+rVV10 gap changes by −80 meV when squeezed and by +83 meV when stretched, so dE/d ln V is 4.09 eV and dE/dP is −131.9 meV per GPa.", "The gap stays direct, so the least direct gap has nearly the same slope.", "Spin–orbit coupling may invert the bands, and these values, which leave it out, could then be far off."]}, "run_times": {"this_property": ["r²SCAN+rVV10 relaxation in a fixed cell, 5 runs (7 atoms, 196 k-points): from 6 s (1 step) to 14 s (4 steps) on 16 vCPUs (AMD EPYC), summing to 51 s.", "r²SCAN+rVV10 single point with band energies, 3 runs (7 atoms, bands at 25 k-points): from 10 s to 11 s (both of those: 121 k-points) on 4 vCPUs (AMD EPYC), summing to 31 s.", "Together these used 16 vCPU-minutes."]}}